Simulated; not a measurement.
{"formula": "CaSb3Se6", "space_group": "P2_1/m", "property": "relaxed structure and formation energy", "method": {"name": "r²SCAN+rVV10", "program": "dft"}, "notes": ["A learned potential took the relaxation's first steps, and DFT finished it. No distortion of lower symmetry was looked for, except any that an order of spins or orbitals brings, so the crystal may be unstable against one.", "The values with spin–orbit coupling rest on a further run, with no atom moved. All the others leave it out.", "The hull is built from a list of measured and predicted phases of these elements, in the same method. Most of those were relaxed by a learned potential and then loosely by DFT, which in a few left the potential's cell as it was.", "The states at the Fermi level are averaged over about 0.1 eV.", "A label such as Sb1 counts that element's sites, in the structure's order.", "The formation energy is relative to fcc Ca, rhombohedral Sb and trigonal Se.", "Our list of phases has no other structure of this formula, so none was compared."], "values": {"formation_energy_eV_per_atom": -0.629, "energy_above_hull_meV_per_atom": 56, "cohesive_energy_eV_per_atom": 3.31, "band_gap_eV": 0.0, "states_at_fermi_level_per_eV_per_atom": 0.25, "unenhanced_sommerfeld_coefficient_mJ_per_K2_per_mol_of_atoms": 0.6, "density_g_per_cm3": 5.38, "volume_Å3_per_atom": 27.12, "magnetic_order": "none", "formation_energy_with_spin_orbit_eV_per_atom": -0.622, "band_gap_with_spin_orbit_eV": 0.0, "states_at_fermi_level_with_spin_orbit_per_eV_per_atom": 0.26, "dimensions_of_bonding": 3, "is_polar": false, "nearest_neighbours_Å": {"Sb–Se": 2.63, "Ca–Se": 3.01}, "neighbours": {"Ca": "8 Se at 3.01 to 3.21 Å", "Sb1": "6 Se at 2.67 to 3.20 Å", "Sb2": "6 Se (3 at 2.65 to 2.69 and 3 at 3.05 to 3.06 Å)", "Sb3": "6 Se at 2.63 to 3.09 Å [SbSe₆ octahedron, uneven bonds, angles 80 to 103°]", "Se1": "3 Sb (1 at 2.67 and 2 at 2.86 Å)", "Se2": "3 Sb (2 at 2.69 and 1 at 3.09 Å, the nearest two 94° apart) and 1 Ca at 3.21 Å", "Se3": "4 Sb (2 at 2.73, 1 at 3.05 and 1 at 3.20 Å)", "Se4": "3 Sb (1 at 2.65 and 2 at 3.06 Å) and 2 Ca at 3.01 Å", "Se5": "3 Sb (1 at 2.63 and 2 at 3.01 Å) and 2 Ca at 3.12 Å", "Se6": "2 Sb at 2.82 Å and 3 Ca (2 at 3.04 and 1 at 3.06 Å)"}, "shortest_distances_of_other_pairs_Å": {"Ca–Ca": 3.94, "Sb–Sb": 3.94, "Ca–Sb": 3.99}, "lowest_mixture_of_other_formulas": [{"formula": "Sb2Se3", "space_group": "Pnma", "share_of_atoms": 0.5, "formation_energy_eV_per_atom": -0.289, "structure_is_from": "the Materials Project"}, {"formula": "SbSe2", "space_group": "C2/m", "share_of_atoms": 0.3, "formation_energy_eV_per_atom": -0.242, "structure_is_by_analogy": true}, {"formula": "CaSe", "space_group": "Fm-3m", "share_of_atoms": 0.2, "formation_energy_eV_per_atom": -2.337, "structure_is_from": "the Materials Project"}], "energy_above_that_mixture_meV_per_atom": 56}, "structure": {"cell": {"a": 12.128, "b": 3.942, "c": 12.207, "beta": 111.62}, "sites": [["Ca", "2e", 0.2062, 0.25, 0.0436], ["Sb", "2e", 0.3418, 0.25, 0.4535], ["Sb", "2e", 0.61, 0.25, 0.15], ["Sb", "2e", 0.9557, 0.25, 0.7207], ["Se", "2e", 0.1246, 0.25, 0.4614], ["Se", "2e", 0.2274, 0.25, 0.7887], ["Se", "2e", 0.571, 0.25, 0.3828], ["Se", "2e", 0.5975, 0.25, 0.9286], ["Se", "2e", 0.7497, 0.25, 0.7459], ["Se", "2e", 0.9809, 0.25, 0.1016]], "relaxed_in": "r²SCAN+rVV10", "before_relaxation": {"source": "a calculated one from the Alexandria database", "space_group": "P2_1/m", "cell": {"a": 12.298, "b": 3.996, "c": 12.553, "beta": 111.78}, "sites": [["Ca", "2e", 0.2089, 0.25, 0.0401], ["Sb", "2e", 0.3453, 0.25, 0.4421], ["Sb", "2e", 0.6127, 0.25, 0.1511], ["Sb", "2e", 0.9517, 0.25, 0.728], ["Se", "2e", 0.1227, 0.25, 0.4463], ["Se", "2e", 0.2242, 0.25, 0.7918], ["Se", "2e", 0.5762, 0.25, 0.3953], ["Se", "2e", 0.5966, 0.25, 0.9339], ["Se", "2e", 0.7464, 0.25, 0.7534], ["Se", "2e", 0.9825, 0.25, 0.0966]]}}, "notes_on_the_results": {"notes": ["Through its 8 Se, Ca shares faces with 2 Ca and 1 Sb, edges with 2 Ca and 6 Sb, and corners with 6 Sb. Through its 6 Se, Sb1 shares edges with 1 Ca and 6 Sb, and corners with 2 Ca and 3 Sb (Sb–Se–Sb 122 to 134°). Through its 6 Se, Sb2 shares edges with 3 Ca and 4 Sb, and corners with 2 Ca and 5 Sb (Sb–Se–Sb 122 to 134°). Through its 6 Se, Sb3 shares a face with 1 Ca, edges with 2 Ca and 4 Sb, and corners with 2 Ca and 2 Sb (Sb–Se–Sb 132°).", "The strongest bonds, judged by their lengths, form a three-dimensional network, which would be layers without the Sb–Se bonds of 3.06 Å or more.", "No moments survive from a start with parallel spins.", "Its electrons could fill whole bands, but these overlap the next by at least 0.82 eV."], "on_the_method": {"known_error": "On compounds with a large volume per atom in our tests, it missed measured formation enthalpies by 0.06 eV per atom and volumes by 1.7% on average. Its competing phases and elements may have used any of our builds. Put on one zero, their energies agreed within 0.13 meV per atom in nine of ten, but about one magnetic run in fifty ended in another state."}}, "run_times": {"relaxation_and_ground_state": ["The learned potential PET-MAD, first guess at the structure, which DFT may not use (20 atoms): 14 s on 4 vCPUs (AMD EPYC).", "r²SCAN+rVV10 single point, 3 runs (20 atoms): from 10 s (70 k-points, light settings) to 23 s (70 k-points, spin-polarised, light settings) on 16 vCPUs (Intel Xeon), summing to 52 s.", "r²SCAN+rVV10 relaxation, 2 runs (20 atoms): 56 s (168 k-points, 5 steps) and 92 s (81 k-points, 12 steps) on 16 vCPUs.", "r²SCAN+rVV10 single point with band energies (20 atoms, 90 k-points, bands at 156 k-points): 63 s on 16 vCPUs (Intel Xeon).", "r²SCAN+rVV10 single point with density of states (20 atoms, 48 k-points, 384-point k-mesh for the density of states): 37 s on 16 vCPUs (Intel Xeon).", "r²SCAN+rVV10+SOC single point with density of states (20 atoms, 48 k-points, 384-point k-mesh for the density of states): 2.5 min on 16 vCPUs (Intel Xeon).", "Together these used 2.0 vCPU-hours."]}}